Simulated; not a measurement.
{"formula": "CaCO3", "space_group": "P-1", "property": "infrared spectrum", "method": {"name": "r²SCAN, from the harmonic vibrations at Γ and the Born charges", "program": "dft", "known_error": "In our tests of r²SCAN on 200 measured infrared and Raman lines of 41 crystals, half of the frequencies were within 1.6% and nine in ten within 7%, soft ones worst, but no intensity was compared with a measurement."}, "notes": ["By symmetry, the optical modes are 15Ag, seen in Raman spectra alone; and 12Au, seen in infrared spectra alone.", "Only a few kinds of bond are examined in naming a mode's motion, so it may also stretch others.", "The lines are at their harmonic, transverse frequencies. Stability away from Γ wasn't calculated. Intensities are areas, averaged over directions and for a mole of the formula as it's written. A relative one has the largest as 100, and is null where symmetry forbids the line. Only the main shares of the kinetic energy are given.", "The remaining notes are on the crystal's structure and ground state.", "The gap in r²SCAN is typically 20 to 30% too narrow, by our tests."], "caution": "Some of these results are doubtful; see the notes after them.", "structure": {"cell": {"a": 3.838, "b": 5.016, "c": 6.528, "alpha": 95.61, "beta": 106.39, "gamma": 90.37}, "sites": [["Ca", "2i", 0.1021, 0.3148, 0.2566], ["C", "2i", 0.4937, 0.198, 0.7489], ["O", "2i", 0.2033, 0.7334, 0.1098], ["O", "2i", 0.3176, 0.3827, 0.6415], ["O", "2i", 0.3809, 0.9534, 0.7098]], "relaxed_in": "r²SCAN", "starting_structure": "a calculated one from the Materials Project"}, "values": {"infrared_active_lines": 12, "strongest_line_cm-1": 1481, "its_intensity_km_per_mol": 1451, "total_intensity_km_per_mol": 3815, "highest_polar_longitudinal_frequency_cm-1": 1622, "lines": [{"frequency_cm-1": 104, "symmetry": "Ag", "relative_intensity": null, "raman_active": true, "kinetic_energy": "O 45%, Ca 45%"}, {"frequency_cm-1": 113, "symmetry": "Ag", "relative_intensity": null, "raman_active": true, "kinetic_energy": "O 57%, Ca 35%"}, {"frequency_cm-1": 113, "symmetry": "Au", "relative_intensity": 3, "raman_active": false, "kinetic_energy": "O 83%, Ca 15%", "motion": "turns CO₃ groups"}, {"frequency_cm-1": 144, "symmetry": "Ag", "relative_intensity": null, "raman_active": true, "kinetic_energy": "O 69%, Ca 26%"}, {"frequency_cm-1": 173, "symmetry": "Ag", "relative_intensity": null, "raman_active": true, "kinetic_energy": "O 82%", "motion": "turns CO₃ groups"}, {"frequency_cm-1": 191, "symmetry": "Au", "relative_intensity": 6, "raman_active": false, "kinetic_energy": "O 75%, Ca 23%", "motion": "turns CO₃ groups"}, {"frequency_cm-1": 196, "symmetry": "Ag", "relative_intensity": null, "raman_active": true, "kinetic_energy": "Ca 48%, O 43%"}, {"frequency_cm-1": 227, "symmetry": "Au", "relative_intensity": 17, "raman_active": false, "kinetic_energy": "O 53%, Ca 43%"}, {"frequency_cm-1": 245, "symmetry": "Ag", "relative_intensity": null, "raman_active": true, "kinetic_energy": "O 52%, Ca 40%"}, {"frequency_cm-1": 261, "symmetry": "Au", "relative_intensity": 11, "raman_active": false, "kinetic_energy": "O 53%, Ca 41%"}, {"frequency_cm-1": 267, "symmetry": "Ag", "relative_intensity": null, "raman_active": true, "kinetic_energy": "Ca 51%, O 43%"}, {"frequency_cm-1": 286, "symmetry": "Au", "relative_intensity": 8, "raman_active": false, "kinetic_energy": "O 77%, Ca 21%", "motion": "turns CO₃ groups"}, {"frequency_cm-1": 288, "symmetry": "Ag", "relative_intensity": null, "raman_active": true, "kinetic_energy": "O 82%", "motion": "turns CO₃ groups"}, {"frequency_cm-1": 298, "symmetry": "Ag", "relative_intensity": null, "raman_active": true, "kinetic_energy": "O 68%, Ca 27%"}, {"frequency_cm-1": 302, "symmetry": "Au", "relative_intensity": 14, "raman_active": false, "kinetic_energy": "O 59%, Ca 36%"}, {"frequency_cm-1": 690, "symmetry": "Au", "relative_intensity": 0, "raman_active": false, "kinetic_energy": "O 92%", "motion": "bends CO₃ groups"}, {"frequency_cm-1": 698, "symmetry": "Ag", "relative_intensity": null, "raman_active": true, "kinetic_energy": "O 91%", "motion": "bends CO₃ groups"}, {"frequency_cm-1": 715, "symmetry": "Ag", "relative_intensity": null, "raman_active": true, "kinetic_energy": "O 91%", "motion": "bends CO₃ groups"}, {"frequency_cm-1": 716, "symmetry": "Au", "relative_intensity": 0, "raman_active": false, "kinetic_energy": "O 90%", "motion": "bends CO₃ groups"}, {"frequency_cm-1": 856, "symmetry": "Au", "relative_intensity": 5, "raman_active": false, "kinetic_energy": "C 79%, O 21%", "motion": "bends CO₃ groups"}, {"frequency_cm-1": 862, "symmetry": "Ag", "relative_intensity": null, "raman_active": true, "kinetic_energy": "C 78%, O 22%", "motion": "bends CO₃ groups"}, {"frequency_cm-1": 1104, "symmetry": "Au", "relative_intensity": 0, "raman_active": false, "kinetic_energy": "O 100%", "motion": "stretches C–O symmetrically"}, {"frequency_cm-1": 1110, "symmetry": "Ag", "relative_intensity": null, "raman_active": true, "kinetic_energy": "O 100%", "motion": "stretches C–O symmetrically"}, {"frequency_cm-1": 1394, "symmetry": "Au", "relative_intensity": 97, "raman_active": false, "kinetic_energy": "C 73%, O 27%", "motion": "stretches C–O antisymmetrically"}, {"frequency_cm-1": 1441, "symmetry": "Ag", "relative_intensity": null, "raman_active": true, "kinetic_energy": "C 72%, O 28%", "motion": "stretches C–O antisymmetrically"}, {"frequency_cm-1": 1481, "symmetry": "Au", "relative_intensity": 100, "raman_active": false, "kinetic_energy": "C 73%, O 27%", "motion": "stretches C–O antisymmetrically"}, {"frequency_cm-1": 1487, "symmetry": "Ag", "relative_intensity": null, "raman_active": true, "kinetic_energy": "C 73%, O 27%", "motion": "stretches C–O antisymmetrically"}]}, "ground_state": {"method": "r²SCAN", "program": "dft", "energy_above_hull_meV_per_atom": 7, "magnetic_order": "none"}, "notes_on_the_results": {"notes": ["The second strongest line, at 1394 cm⁻¹, is 97% as strong as the strongest, so a small error could make them change places.", "The Born charges, as means over directions and each element's atoms, are 2.49 for Ca, 2.25 for C and −1.58 for O. A line's dipole needn't follow from the mean Born charges, since their principal values run from 0.34 to 3.29 for C and from −2.64 to −0.78 for O.", "The remaining notes are on the crystal's structure and ground state.", "The crystal lies 7 meV per atom above another structure of this formula, a measured one (COD 9000965) in space group R-3c."]}, "run_times": {"this_property": ["r²SCAN DFPT Γ-point phonons, permittivity and Born charges with their ground state (10 atoms, 84 k-points, further k-points of its own for the field's response): 16 s on 16 vCPUs (AMD EPYC)."]}}